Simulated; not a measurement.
{"formula": "CaPdSi", "space_group": "P2_1/c", "property": "surface energy and work function", "of": {"face": "(0 0 1)", "termination": "Pd, with Ca at 0.50 Å beneath it as cut"}, "method": {"name": "r²SCAN on a slab", "program": "dft", "known_error": "In our r²SCAN tests, work functions were 0.2 eV too low on average and up to 0.7 (37 faces of 16 crystals), and five elements' mean surface energies within 21% of measurement; compounds' are untested."}, "notes": ["The surface stress is rough: in our test on one face of a metal, it went from 0.8 to 1.9 N/m with the mesh and the thickness.", "The cut breaks 17.7 Ca–Pd (3.11 to 3.38 Å), 11.8 Ca–Si (3.02 to 3.15 Å) and 5.9 Pd–Si (2.41 Å) bonds per nm², for the two new faces together.", "The slab is bare and stoichiometric. A learned potential (PET-OMat) chose its cut and starting positions, from which r²SCAN relaxed it. A reconstruction may have been missed, and no other thickness was tried."], "caution": "The crystal's structure or ground state is in some doubt; see the notes after the results.", "structure": {"cell": {"a": 5.883, "b": 5.752, "c": 7.767, "beta": 116.54}, "sites": [["Ca", "4e", 0.2038, 0.1284, 0.3845], ["Pd", "4e", 0.3862, 0.6121, 0.3119], ["Si", "4e", 0.2184, 0.6191, 0.5464]], "relaxed_in": "r²SCAN", "starting_structure": "a calculated one from the Materials Project", "slab": {"atoms": 24, "thickness_A": 13.9, "surface_cell": {"a": 5.75, "b": 5.88, "gamma": 90.0}}}, "values": {"surface_energy_J_per_m2": 1.25, "work_function_eV": 3.42, "tensile_surface_stress_averaged_over_directions_N_per_m": 1.5, "outer_atoms_move_out_from_slab_middle_A": {"Pd": -0.17}}, "ground_state": {"method": "r²SCAN", "program": "dft", "energy_above_hull_meV_per_atom": 7, "magnetic_order": "none"}, "notes_on_the_results": {"notes": ["Another cut of this face gives 1.28 J/m².", "The remaining notes are on the crystal's structure and ground state.", "Learned potentials relaxed some other structures of this formula and put them higher, and DFT didn't calculate them, so one may still be lower."]}, "run_times": {"this_property": ["The learned potential PET-OMat, first guess at the structure, which DFT may not use (12 atoms): 10 s on 4 vCPUs (AMD EPYC).", "The learned potential PET-OMat, screening and relaxations of candidate slabs, 3 runs (at most 112 atoms): from 44 s (1 face) to 3.8 min (16 faces) on 16 vCPUs (AMD EPYC), summing to 5.3 min.", "r²SCAN relaxation in a fixed cell, 5 runs (24 atoms, cell with vacuum, 5 steps): from 28 s to 51 s (both of those: 35 k-points) on 16 vCPUs (AMD EPYC), summing to 3.1 min.", "r²SCAN single point, 8 runs: from 24 s (12 atoms, 910 k-points) to 69 s (24 atoms, 80 k-points, cell with vacuum) on 16 vCPUs (AMD EPYC), summing to 5.4 min.", "Together these used 3.7 vCPU-hours.", "These runs were for 5 cuts of its faces together."]}}